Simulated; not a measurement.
{"subject": "A step of wet etching: the Si–N bond of Si(NHSiH₃)₂(OH)–NHSiH₃, attacked in water by NH₂O⁻, with 3 further water molecules", "context": "The cluster is a free molecule that stands for one site of silicon nitride, with no lattice to hold it. The etchant is met in alkalis with hydroxylamine. Clusters and etchants are crossed systematically, so this needn't be a workable etch, and one step's rate isn't a film's etch rate.", "cluster_smiles": "O[Si:1](N[SiH3])(N[SiH3])[NH:2][SiH3]", "etchant_smiles": "[O-:3]N", "numbered_atoms": "1 is the centre, 2 leaves it, and 3 or an atom like it attacks. Protons on N, O, S and halogens are free to move, so the names are of the starting forms.", "total_charge": -1, "method": {"search": "A learned potential (OrbMol-v2), with a correction for the solvent that we fitted to DFT, searched at random for the complexes, intermediates and saddles, with protons passing directly or by way of the other molecules. It kept only paths on which the named etchant breaks the named bond, though a water may bind the centre too, and which leave the cluster's other bonds whole. So an attack by another of the molecules, on another bond or on a capping group may be faster. Most of that search ran on a quicker network that we taught to copy the potential, which then refined the lowest. All structures are closed shells, so no path by way of radicals, or of the solid's own electrons and holes, was searched.", "structures_and_vibrations": "B3LYP-D4 in PySCF, in a C-PCM continuum of water with SMD's radii (but at least 2 Å for metals), then converged the lowest candidates, followed each saddle downhill to both its ends by relaxations in short steps, and gave the vibrations, by differences of its forces. Its basis is def2-SVP on H to F, and def2-TZVP on heavier atoms without the main groups' f functions, with diffuse functions on N, chalcogens and halogens. Every structure, vibration and energy here is from DFT or beyond. ", "energies": "Final energies are single points by PySCF, in the def2-TZVPD basis with density fitting, in SMD's continuum of water at 25 °C, with SMD18's radii for Br and I and at least 2 Å for each metal. Elements past Kr have def2's scalar-relativistic core potentials, and there is no other relativity, no spin–orbit coupling and no counterpoise correction. The second continuum is C-PCM, with 1.2 times the van der Waals radii (1.32 Å for H, and at least 2.4 Å for metals) and no surface tensions. The values in a vacuum are on the same structures. There most ions with two or more negative charges don't bind their last electrons, which only the basis holds in. CCSD(T) is a composite estimate of its basis limit in a vacuum, with ωB97M-V's solvation energy added: Hartree–Fock in quadruple zeta, MP2's correlation extrapolated from triple and quadruple zeta (both by PySCF), and Psi4's DLPNO-CCSD(T) less its local MP2 in triple zeta, with its normal cut-offs, but for a tight one on pairs and looser ones on triples. The bases are jun-cc-pV(n+d)Z for H, B to F and Al to Cl, cc-pwCVnZ for the d block, and aug-cc-pwCVnZ less its highest diffuse shell for the heavier p block, with core potentials from Cu on. The d block's outer cores and the heavier p block's d shells are correlated, and other cores are frozen. On 14 small reactions of ours, the local approximation was 0.014 eV (0.6% of their mean size) from canonical CCSD(T) on average, and at most 0.04 eV (3%), and bound every complex a little too weakly. ωB97M-V was repeated in def2-QZVPPD, as a check of the basis. Psi4 repeated ωB97M-V as a second code, with PCMSolver's IEF-PCM on the same spheres, in the median of five tilings. It began from PySCF's orbitals in a small basis, and took from PySCF SMD's surface tensions and any core potentials' integrals.", "charges_and_bond_orders": "Charges, Wiberg's bond orders (both in intrinsic atomic orbitals) and frontier levels are ωB97M-V's in SMD. Atoms are numbered by their lines in that point's own structure, and angles are in degrees.", "free_energies": "A free energy adds to each method's energy the zero-point and thermal terms of a rigid rotor and harmonic oscillator, with Grimme's free-rotor entropy for soft modes, at 1 mol/L. Each state is the lowest arrangement that was found for it, with no symmetry number or entropy of conformers, so values are for one bond. Changes of conformer and of hydrogen bonds, the moves of protons away from an intermediate's centre or within the reactants' and products' complexes, and a metal's uptake of water are all taken to be fast.", "barriers_and_rates": "The barrier is the largest rise in free energy along the path, from the separate reactants, their complex, or any intermediate that is reached before that rise's top. B3LYP-D4, with estimated thermal terms, judges which minima off the path are so reached. But where such a minimum seemed deep enough to raise the barrier, and its way in lay within about 30 kJ/mol of that top, ωB97M-V at 25 °C settles it for all methods. Every method's barrier is along the path that is lowest by ωB97M-V, which needn't be its own lowest. Rates are Eyring's, with no tunnelling or recrossing. The continuum is that of pure water at 25 °C at every temperature, which is a rough stand-in for a hot or concentrated bath, and its own entropy is counted in the energy. Bringing molecules together costs a gas's entropy here, so a barrier from the separate reactants probably grows too fast with temperature, by roughly 15 kJ/mol in 100 K, and these rates give no reliable activation energy."}, "known_errors": "These calculations missed their check against measurements, in every method. On 31 measured rates of molecules in water, ωB97M-V's barriers are 13 kJ/mol (17%) off on average, which is over a hundredfold in rate. It orders 49 of 53 clearly different pairs of molecules' rates rightly, but its differences are about as far off as the measured ones are large. Against 19 etch rates of Si, Ge and their compounds, each taken as one site's barrier, it's 27 kJ/mol (30%) off, and orders only 16 of 21 clear pairs rightly, so it doesn't predict selectivities. Its 22 activation energies are 30 kJ/mol (51%) too low on average. No molecule tested an oxidation, fluoride's attack on Si, or any bond of Si or Ge but Si–O, and nothing tested HfO₂, ZrO₂, a low-k film or any III–V compound but AlN. For Si–N bonds, ωB97M-V's barriers are 38 kJ/mol (40%) too low on average against six etch rates of silicon nitride, and they wrongly make it faster than silica in dilute HF. In our own tests, three new searches in place of the one, with an earlier and less thorough way of following them up, moved 102 barriers by 4 kJ/mol (6%) on average, 13 of them by over 10, and by at most 26. Converging and vibrating the structures again in a triple-zeta basis on every atom moved 21 smaller cases' barriers by 1.2 kJ/mol (1.4%) on average, and by at most 4. The forces leave out the grid's response. Adding it, on a finer grid, moved 34 structures' free energies by 0.3 kJ/mol on average (0.4% of a typical barrier), and by at most 3.", "separate_reactants": {"about": "The zero of every level is the cluster alone at 1 mol/L, and the etchant together with its waters at 1 mol/L, each in the continuum. The etchant's waters are arranged as in a further search, for forms with fewer hydrogen bonds, whose softer vibrations lower the free energy. ", "cluster": {"centre": "Si2", "centre's_charge": 1.81, "centre's_neighbours": [{"atoms": "Si2–N7", "group": "NH(Si), which leaves", "length_ang": 1.717, "bond_order": 0.75, "charge": -1.2, "hydrogen_bonds_accepted": 0}, {"atoms": "Si2–O1", "group": "OH", "length_ang": 1.654, "bond_order": 0.74, "charge": -0.91, "hydrogen_bonds_accepted": 0, "angle_from_the_leaving_atom": 113}, {"atoms": "Si2–N3", "group": "NH(Si)", "length_ang": 1.715, "bond_order": 0.76, "charge": -1.2, "hydrogen_bonds_accepted": 0, "angle_from_the_leaving_atom": 108}, {"atoms": "Si2–N5", "group": "NH(Si)", "length_ang": 1.712, "bond_order": 0.77, "charge": -1.2, "hydrogen_bonds_accepted": 0, "angle_from_the_leaving_atom": 109}], "highest_filled_eV": -9.811, "lowest_empty_eV": 0.802}, "etchant_with_its_waters": {"molecules": "H₂NO⁻ + 3 H₂O", "highest_filled_eV": -8.154, "imaginary_modes_counted_as_real_per_cm": ["20i"]}}, "mechanism": "associative: the centre takes a new group, and the bond breaks afterwards", "lowest_path_found": [{"point": "the reactants' complex", "molecules": "Si₄H₁₂N₃O⁻ + H₃NO + 3 H₂O", "free_energy_at_25_C_kJ_per_mol": {"ωB97M-V": -7.6, "PBE0-D3(BJ)": -11.1, "r²SCAN-D4": -11.0, "LC-ωPBE-D3(BJ)": -6.4, "ωB97M-V in C-PCM": -14.0}, "energy_without_thermal_terms_by_ωB97M-V_kJ_per_mol": -79.9, "centre": "Si2", "centre's_charge": 1.75, "centre's_neighbours": [{"atoms": "Si2–N7", "group": "NH(Si), which leaves", "length_ang": 1.734, "bond_order": 0.72, "charge": -1.19, "hydrogen_bonds_accepted": 0}, {"atoms": "Si2–O1", "group": "O", "length_ang": 1.605, "bond_order": 0.9, "charge": -1.01, "hydrogen_bonds_accepted": 3, "angle_from_the_leaving_atom": 113}, {"atoms": "Si2–N3", "group": "NH(Si)", "length_ang": 1.735, "bond_order": 0.71, "charge": -1.19, "hydrogen_bonds_accepted": 0, "angle_from_the_leaving_atom": 105}, {"atoms": "Si2–N5", "group": "NH(Si)", "length_ang": 1.733, "bond_order": 0.72, "charge": -1.2, "hydrogen_bonds_accepted": 0, "angle_from_the_leaving_atom": 107}]}, {"point": "saddle 1", "what": "Between the two ends of its descents, Si2–O9 forms.", "unstable_mode_per_cm": "109i", "that_mode_mostly_changes": ["Si2–O9"], "free_energy_at_25_C_kJ_per_mol": {"ωB97M-V": 35.2, "PBE0-D3(BJ)": 38.2, "r²SCAN-D4": 30.3, "LC-ωPBE-D3(BJ)": 41.2, "ωB97M-V in C-PCM": 35.2}, "energy_without_thermal_terms_by_ωB97M-V_kJ_per_mol": -46.3, "centre": "Si2", "centre's_charge": 1.74, "centre's_neighbours": [{"atoms": "Si2–N7", "group": "NH(Si), which leaves", "length_ang": 1.726, "bond_order": 0.76, "charge": -1.18, "hydrogen_bonds_accepted": 0}, {"atoms": "Si2–O1", "group": "OH", "length_ang": 1.666, "bond_order": 0.71, "charge": -0.91, "hydrogen_bonds_accepted": 1, "angle_from_the_leaving_atom": 118}, {"atoms": "Si2–N3", "group": "NH(Si)", "length_ang": 1.757, "bond_order": 0.68, "charge": -1.18, "hydrogen_bonds_accepted": 0, "angle_from_the_leaving_atom": 101}, {"atoms": "Si2–N5", "group": "NH(Si)", "length_ang": 1.728, "bond_order": 0.76, "charge": -1.18, "hydrogen_bonds_accepted": 0, "angle_from_the_leaving_atom": 117}, {"atoms": "Si2–O9", "group": "O(N)", "length_ang": 2.457, "bond_order": 0.17, "charge": -0.63, "hydrogen_bonds_accepted": 2, "angle_from_the_leaving_atom": 80}], "other_imaginary_modes_counted_as_real_per_cm": ["100i"]}, {"point": "intermediate 1", "what": "an adduct", "molecules": "Si₄H₁₅N₄O₂⁻ + 3 H₂O", "free_energy_at_25_C_kJ_per_mol": {"ωB97M-V": 19.0, "PBE0-D3(BJ)": 23.6, "r²SCAN-D4": 19.1, "LC-ωPBE-D3(BJ)": 24.6, "ωB97M-V in C-PCM": 17.1}, "energy_without_thermal_terms_by_ωB97M-V_kJ_per_mol": -73.9, "centre": "Si2", "centre's_charge": 1.71, "centre's_neighbours": [{"atoms": "Si2–N7", "group": "NH(Si), which leaves", "length_ang": 1.829, "bond_order": 0.6, "charge": -1.16, "hydrogen_bonds_accepted": 1}, {"atoms": "Si2–O1", "group": "OH", "length_ang": 1.695, "bond_order": 0.67, "charge": -0.89, "hydrogen_bonds_accepted": 1, "angle_from_the_leaving_atom": 91}, {"atoms": "Si2–N3", "group": "NH(Si)", "length_ang": 1.764, "bond_order": 0.69, "charge": -1.16, "hydrogen_bonds_accepted": 1, "angle_from_the_leaving_atom": 96}, {"atoms": "Si2–N5", "group": "NH(Si)", "length_ang": 1.748, "bond_order": 0.74, "charge": -1.17, "hydrogen_bonds_accepted": 0, "angle_from_the_leaving_atom": 97}, {"atoms": "Si2–O9", "group": "O(N)", "length_ang": 1.924, "bond_order": 0.4, "charge": -0.62, "hydrogen_bonds_accepted": 0, "angle_from_the_leaving_atom": 178}]}, {"point": "saddle 2", "what": "Between the two ends of its descents, H34 moves from O13 to N7.", "unstable_mode_per_cm": "962i", "that_mode_mostly_changes": ["O13–H34", "N7–H34"], "free_energy_at_25_C_kJ_per_mol": {"ωB97M-V": 38.9, "PBE0-D3(BJ)": 37.9, "r²SCAN-D4": 29.4, "LC-ωPBE-D3(BJ)": 41.2, "ωB97M-V in C-PCM": 35.7}, "energy_without_thermal_terms_by_ωB97M-V_kJ_per_mol": -43.7, "centre": "Si2", "centre's_charge": 1.72, "centre's_neighbours": [{"atoms": "Si2–N7", "group": "NH₂(Si), which leaves", "length_ang": 1.919, "bond_order": 0.5, "charge": -1.03, "hydrogen_bonds_accepted": 0}, {"atoms": "Si2–O1", "group": "OH", "length_ang": 1.691, "bond_order": 0.67, "charge": -0.9, "hydrogen_bonds_accepted": 1, "angle_from_the_leaving_atom": 89}, {"atoms": "Si2–N3", "group": "NH(Si)", "length_ang": 1.741, "bond_order": 0.74, "charge": -1.17, "hydrogen_bonds_accepted": 0, "angle_from_the_leaving_atom": 93}, {"atoms": "Si2–N5", "group": "NH(Si)", "length_ang": 1.745, "bond_order": 0.74, "charge": -1.17, "hydrogen_bonds_accepted": 0, "angle_from_the_leaving_atom": 94}, {"atoms": "Si2–O9", "group": "O(N)", "length_ang": 1.855, "bond_order": 0.45, "charge": -0.63, "hydrogen_bonds_accepted": 0, "angle_from_the_leaving_atom": 180}], "other_changing_bonds": [{"atoms": "N7–H34", "length_ang": 1.245, "bond_order": 0.48}, {"atoms": "O13–H34", "length_ang": 1.282, "bond_order": 0.37}]}, {"point": "intermediate 2", "what": "an adduct", "molecules": "Si₄H₁₆N₄O₂ + OH⁻ + 2 H₂O", "free_energy_at_25_C_kJ_per_mol": {"ωB97M-V": 37.2, "PBE0-D3(BJ)": 40.1, "r²SCAN-D4": 32.5, "LC-ωPBE-D3(BJ)": 42.0, "ωB97M-V in C-PCM": 36.3}, "energy_without_thermal_terms_by_ωB97M-V_kJ_per_mol": -53.4, "centre": "Si2", "centre's_charge": 1.73, "centre's_neighbours": [{"atoms": "Si2–N7", "group": "NH₂(Si), which leaves", "length_ang": 1.99, "bond_order": 0.43, "charge": -0.95, "hydrogen_bonds_accepted": 0}, {"atoms": "Si2–O1", "group": "OH", "length_ang": 1.686, "bond_order": 0.68, "charge": -0.9, "hydrogen_bonds_accepted": 1, "angle_from_the_leaving_atom": 87}, {"atoms": "Si2–N3", "group": "NH(Si)", "length_ang": 1.74, "bond_order": 0.74, "charge": -1.18, "hydrogen_bonds_accepted": 0, "angle_from_the_leaving_atom": 91}, {"atoms": "Si2–N5", "group": "NH(Si)", "length_ang": 1.733, "bond_order": 0.75, "charge": -1.18, "hydrogen_bonds_accepted": 0, "angle_from_the_leaving_atom": 92}, {"atoms": "Si2–O9", "group": "O(N)", "length_ang": 1.817, "bond_order": 0.49, "charge": -0.63, "hydrogen_bonds_accepted": 0, "angle_from_the_leaving_atom": 179}]}, {"point": "saddle 3", "what": "Between the two ends of its descents, Si2–N7 breaks.", "unstable_mode_per_cm": "78i", "that_mode_mostly_changes": ["Si2–N7"], "free_energy_at_25_C_kJ_per_mol": {"ωB97M-V": 41.3, "PBE0-D3(BJ)": 48.2, "r²SCAN-D4": 36.7, "LC-ωPBE-D3(BJ)": 50.5, "ωB97M-V in C-PCM": 40.3}, "energy_without_thermal_terms_by_ωB97M-V_kJ_per_mol": -45.9, "centre": "Si2", "centre's_charge": 1.76, "centre's_neighbours": [{"atoms": "Si2–N7", "group": "NH₂(Si), which leaves", "length_ang": 2.297, "bond_order": 0.26, "charge": -0.97, "hydrogen_bonds_accepted": 0}, {"atoms": "Si2–O1", "group": "OH", "length_ang": 1.645, "bond_order": 0.76, "charge": -0.96, "hydrogen_bonds_accepted": 0, "angle_from_the_leaving_atom": 85}, {"atoms": "Si2–N3", "group": "NH(Si)", "length_ang": 1.732, "bond_order": 0.75, "charge": -1.18, "hydrogen_bonds_accepted": 0, "angle_from_the_leaving_atom": 85}, {"atoms": "Si2–N5", "group": "NH(Si)", "length_ang": 1.731, "bond_order": 0.76, "charge": -1.17, "hydrogen_bonds_accepted": 0, "angle_from_the_leaving_atom": 85}, {"atoms": "Si2–O9", "group": "O(N)", "length_ang": 1.751, "bond_order": 0.54, "charge": -0.64, "hydrogen_bonds_accepted": 0, "angle_from_the_leaving_atom": 173}]}, {"point": "the products' complex", "molecules": "Si₃H₁₀N₃O₂⁻ + SiH₅N + 3 H₂O", "free_energy_at_25_C_kJ_per_mol": {"ωB97M-V": -18.4, "PBE0-D3(BJ)": -14.7, "r²SCAN-D4": -23.4, "LC-ωPBE-D3(BJ)": -7.4, "ωB97M-V in C-PCM": -16.0}, "energy_without_thermal_terms_by_ωB97M-V_kJ_per_mol": -95.9, "centre": "Si2", "centre's_charge": 1.78, "centre's_neighbours": [{"atoms": "Si2–N7", "group": "NH₂(Si), which leaves", "length_ang": 5.236, "bond_order": 0, "charge": -1.02, "hydrogen_bonds_accepted": 1}, {"atoms": "Si2–O1", "group": "O", "length_ang": 1.587, "bond_order": 0.99, "charge": -1.08, "hydrogen_bonds_accepted": 2}, {"atoms": "Si2–N3", "group": "NH(Si)", "length_ang": 1.734, "bond_order": 0.71, "charge": -1.2, "hydrogen_bonds_accepted": 0}, {"atoms": "Si2–N5", "group": "NH(Si)", "length_ang": 1.729, "bond_order": 0.73, "charge": -1.2, "hydrogen_bonds_accepted": 0}, {"atoms": "Si2–O9", "group": "O(N)", "length_ang": 1.696, "bond_order": 0.62, "charge": -0.67, "hydrogen_bonds_accepted": 0}]}], "barrier": {"at_25_C_kJ_per_mol": {"ωB97M-V": 48.9, "PBE0-D3(BJ)": 59.2, "r²SCAN-D4": 47.7, "LC-ωPBE-D3(BJ)": 56.9, "ωB97M-V in C-PCM": 54.3}, "range_over_the_methods_kJ_per_mol": 11.5, "that_range_as_percent_of_ωB97M-V's_barrier": 24, "by_ωB97M-V_it_runs": "from the reactants' complex to saddle 3", "its_parts_by_ωB97M-V_kJ_per_mol": {"energy_in_a_vacuum": 71.5, "the_continuum": -37.5, "zero_point_energy": 2.6, "thermal_enthalpy": -7.2, "minus_T_times_entropy": 19.5}, "the_same_rise_by_the_structures'_B3LYP-D4_kJ_per_mol": 68.0, "the_same_rise_in_repeats_kJ_per_mol": {"ωB97M-V/def2-QZVPPD": 51.4, "ωB97M-V by Psi4": 48.4}}, "rates": [{"celsius": 25, "barrier_by_ωB97M-V_kJ_per_mol": 48.9, "log10_of_the_rate_per_second_with_1_mol_per_L_of_etchant": {"ωB97M-V": 4.2, "PBE0-D3(BJ)": 2.4, "r²SCAN-D4": 4.4, "LC-ωPBE-D3(BJ)": 2.8, "ωB97M-V in C-PCM": 3.3}, "log10_of_the_dilute_rate_constant_from_the_separate_reactants_by_ωB97M-V_L_per_mol_s": 5.6}, {"celsius": 80, "barrier_by_ωB97M-V_kJ_per_mol": 54.6, "log10_of_the_rate_per_second_with_1_mol_per_L_of_etchant": {"ωB97M-V": 4.8, "PBE0-D3(BJ)": 3.7, "r²SCAN-D4": 5.4, "LC-ωPBE-D3(BJ)": 3.4, "ωB97M-V in C-PCM": 4.5}}], "net_reaction": {"about": "That bond's reaction with the neutral reagent, between separate molecules in the continuum with no explicit water, each at 1 mol/L but for water, which is pure. Against eight measured equilibria, ωB97M-V's net reactions are 28 kJ/mol (109%) too favourable for the four in which HF replaces a borate's OH, and 6 (47%) off on average for the rest.", "smiles": "NO + O[Si](N[SiH3])(N[SiH3])N[SiH3] >> NO[Si](O)(N[SiH3])N[SiH3] + N[SiH3]", "free_energy_at_25_C_kJ_per_mol": {"ωB97M-V": -25.4, "PBE0-D3(BJ)": -19.3, "r²SCAN-D4": -28.7, "LC-ωPBE-D3(BJ)": -17.0, "CCSD(T)": -25.6, "ωB97M-V in C-PCM": -26.3}, "energy_without_thermal_terms_by_ωB97M-V_kJ_per_mol": -20.9}, "other_saddles_or_held_points": {"about": "These are the structures' own B3LYP-D4 energies, with no thermal terms, above the reactants' complex. None is on the paths above.", "list": [{"between": ["the products' complex", "intermediate 1"], "is_a_saddle": true, "energy_kJ_per_mol": 79.5, "changing_bonds_ang": ["Si–N 1.98", "N–H 1.23", "O–H 1.30"]}]}, "starts_in_the_search": 10262, "series": ["Si(OH)–NHSiH₃, with NHSiH₃ or OSiH₃ on the centre, in which what changes is the number of OSiH₃ groups on the centre", "Si(OH)–NHSiH₃, with OH or NHSiH₃ on the centre, in which what changes is the number of NHSiH₃ groups on the centre", "Si(NHSiH₃)₂(OH)–NHSiH₃ with each etchant"], "structures_ang": {"the separate cluster": ["O -1.642 1.956 1.097", "Si -0.668 0.777 0.466", "N 0.678 0.468 1.483", "Si 1.317 -1.089 1.892", "N -0.124 1.355 -1.051", "Si 1.510 1.366 -1.620", "N -1.495 -0.709 0.227", "Si -1.572 -1.609 -1.249", "H -2.091 1.777 1.937", "H 1.152 1.270 1.901", "H 2.598 -0.873 2.610", "H 1.571 -1.911 0.683", "H 0.411 -1.870 2.775", "H -0.816 1.770 -1.677", "H 2.138 0.027 -1.495", "H 1.485 1.760 -3.050", "H 2.373 2.328 -0.883", "H -2.014 -1.101 1.014", "H -2.256 -2.893 -0.956", "H -2.333 -0.905 -2.315", "H -0.219 -1.894 -1.790"], "the reactants' complex": ["O 1.185 0.826 -0.521", "Si 0.324 -0.425 0.000", "N 0.884 -1.050 1.519", "Si -0.083 -1.283 2.924", "N -1.338 -0.009 0.255", "Si -2.715 -0.860 -0.320", "N 0.355 -1.771 -1.094", "Si 0.648 -3.414 -0.670", "O 0.062 2.186 -2.437", "N -1.040 2.908 -1.887", "O 1.578 2.610 1.373", "O 3.534 0.287 -1.617", "O -1.175 3.116 0.917", "H 0.477 1.683 -1.663", "H 1.886 -1.202 1.632", "H 0.777 -1.897 3.971", "H -1.235 -2.190 2.680", "H -0.639 -0.021 3.485", "H -1.504 0.940 0.601", "H -3.933 -0.221 0.246", "H -2.860 -0.849 -1.804", "H -2.697 -2.287 0.093", "H -1.889 2.481 -2.273", "H 0.455 -4.243 -1.890", "H 2.029 -3.663 -0.171", "H -0.281 -3.906 0.380", "H -1.125 3.043 -0.075", "H -0.989 3.843 -2.301", "H 1.786 2.114 2.179", "H 1.478 1.907 0.656", "H 0.244 -1.575 -2.088", "H 2.639 0.476 -1.202", "H 3.407 -0.542 -2.101", "H -0.246 2.987 1.204"], "saddle 1": ["O -1.462 -0.480 0.254", "Si -0.109 0.154 -0.483", "N -0.928 1.267 -1.569", "Si -2.622 1.476 -1.763", "N 0.693 -0.907 -1.587", "Si 0.416 -0.980 -3.283", "N 0.880 1.242 0.420", "Si 0.661 2.947 0.518", "O 0.879 -1.403 1.141", "N -0.081 -2.453 1.254", "O -1.846 0.695 2.784", "O 0.737 -0.176 3.426", "O 3.262 -2.310 0.680", "H -1.226 -1.363 0.684", "H -0.349 1.863 -2.158", "H -3.307 1.919 -0.518", "H -2.838 2.525 -2.796", "H -3.322 0.244 -2.217", "H 1.326 -1.598 -1.192", "H 1.240 -2.097 -3.821", "H 0.814 0.260 -4.004", "H -1.002 -1.247 -3.645", "H 1.544 0.841 1.078", "H 1.605 3.457 1.548", "H -0.712 3.355 0.916", "H 0.962 3.653 -0.758", "H -0.044 -2.817 2.212", "H 0.224 -3.226 0.651", "H -0.965 0.427 3.132", "H -1.817 0.362 1.860", "H 0.817 -0.859 4.107", "H 0.823 -0.667 2.536", "H 2.324 -1.951 0.852", "H 3.423 -2.147 -0.260"], "intermediate 1": ["O 1.428 0.220 -0.975", "Si -0.073 0.296 -0.190", "N -0.619 -1.060 0.799", "Si 0.202 -1.478 2.265", "N -0.885 1.831 0.004", "Si -0.582 2.927 1.295", "N -0.943 -0.232 -1.709", "Si -0.494 0.327 -3.276", "O 0.848 0.798 1.422", "N 2.241 1.055 1.334", "O -3.214 -0.066 1.569", "O 2.327 -2.351 -1.241", "O -0.330 -3.018 -1.986", "H 2.111 0.569 -0.341", "H -1.050 -1.838 0.303", "H -0.269 -2.869 2.573", "H -0.176 -0.678 3.457", "H 1.684 -1.597 2.203", "H -1.593 2.092 -0.678", "H -0.986 2.472 2.653", "H 0.798 3.481 1.380", "H -1.450 4.116 1.013", "H -1.957 -0.277 -1.589", "H 0.668 -0.419 -3.824", "H -1.638 0.119 -4.208", "H -0.138 1.775 -3.342", "H 2.384 2.017 1.656", "H 2.696 0.447 2.024", "H -3.225 0.826 1.191", "H 2.520 -2.629 -0.333", "H -0.609 -2.069 -1.900", "H -2.309 -0.398 1.343", "H 2.017 -1.413 -1.153", "H 0.618 -2.974 -1.741"], "saddle 2": ["O 1.360 0.178 -0.703", "Si 0.136 0.544 0.405", "N -0.422 -0.687 1.504", "Si 0.348 -1.036 3.002", "N -0.427 2.189 0.551", "Si 0.342 3.359 1.552", "N -1.160 0.088 -0.935", "Si -0.883 0.664 -2.580", "O 1.386 0.984 1.702", "N 2.763 0.887 1.368", "O 1.286 -2.563 -1.310", "O -2.633 -2.756 -3.540", "O -1.410 -2.409 -1.216", "H 2.224 0.362 -0.250", "H -1.210 -1.275 1.243", "H -0.356 -2.240 3.545", "H 0.219 0.005 4.056", "H 1.783 -1.422 2.912", "H -1.251 2.496 0.039", "H 0.223 3.147 3.020", "H 1.772 3.629 1.240", "H -0.372 4.647 1.281", "H -2.086 0.394 -0.615", "H -0.037 -0.306 -3.307", "H -2.196 0.760 -3.268", "H -0.247 2.002 -2.613", "H 3.171 1.808 1.557", "H 3.180 0.243 2.048", "H 1.428 -1.611 -1.117", "H -2.176 -2.648 -2.652", "H -1.849 -2.796 -0.444", "H 0.294 -2.634 -1.270", "H -1.912 -2.855 -4.178", "H -1.290 -1.147 -1.026"], "intermediate 2": ["O 1.254 0.614 -1.028", "Si 0.030 0.604 0.130", "N -1.063 1.955 0.226", "Si -0.732 3.365 1.159", "N -0.128 -0.752 1.198", "Si 0.716 -0.878 2.692", "N -1.108 -0.277 -1.244", "Si -1.030 0.378 -2.906", "O 1.075 1.428 1.367", "N 2.409 1.761 1.003", "O -1.924 -3.329 0.604", "O 2.012 -2.034 -1.685", "O -0.463 -2.938 -1.489", "H 2.036 1.061 -0.613", "H -1.958 1.939 -0.257", "H -0.750 3.180 2.634", "H -1.839 4.322 0.855", "H 0.530 4.067 0.801", "H -0.746 -1.532 0.969", "H 2.197 -0.793 2.582", "H 0.288 0.072 3.754", "H 0.417 -2.244 3.220", "H -2.077 -0.281 -0.908", "H 0.107 -0.250 -3.604", "H -2.293 0.017 -3.593", "H -0.900 1.849 -2.875", "H 2.508 2.767 1.175", "H 3.016 1.292 1.683", "H -1.475 -3.995 1.143", "H -1.353 -3.237 -0.240", "H -0.840 -3.289 -2.308", "H 1.844 -1.091 -1.480", "H 1.090 -2.437 -1.644", "H -0.849 -1.313 -1.319"], "saddle 3": ["O 0.298 0.686 -1.207", "Si -0.314 0.425 0.298", "N 0.265 -0.942 1.189", "Si 0.987 -0.850 2.750", "N -1.779 1.241 0.728", "Si -1.846 2.809 1.446", "N -1.687 -1.089 -0.751", "Si -2.292 -0.514 -2.306", "O 0.580 1.617 1.218", "N 1.933 1.882 0.852", "O 1.769 -1.216 -2.097", "O 3.512 -0.156 -0.352", "O 0.329 -3.202 -1.293", "H 0.868 -0.069 -1.613", "H 0.068 -1.882 0.855", "H 2.341 -0.238 2.774", "H 1.125 -2.246 3.249", "H 0.158 -0.103 3.734", "H -2.679 0.801 0.559", "H -1.378 2.886 2.855", "H -1.135 3.860 0.672", "H -3.290 3.187 1.464", "H -2.427 -1.372 -0.102", "H -2.644 0.920 -2.227", "H -1.254 -0.748 -3.331", "H -3.516 -1.265 -2.692", "H 1.903 2.699 0.234", "H 2.373 2.210 1.716", "H 1.960 -1.165 -3.044", "H 2.913 -0.568 -1.037", "H 0.917 -2.454 -1.674", "H 2.943 0.529 0.085", "H 0.089 -3.752 -2.053", "H -1.094 -1.923 -0.899"], "the products' complex": ["O 1.010 -0.237 -1.507", "Si -0.406 0.480 -1.506", "N -0.366 2.094 -0.873", "Si -1.502 2.959 0.090", "N -1.177 0.580 -3.050", "Si -1.838 1.997 -3.773", "N 1.758 -2.448 2.257", "Si 0.660 -3.393 3.210", "O -1.561 -0.359 -0.591", "N -1.200 -0.602 0.779", "O 1.021 0.553 2.125", "O 2.881 0.677 0.044", "O 1.184 -2.748 -0.567", "H 1.632 -1.429 2.307", "H 0.525 2.573 -1.016", "H -2.808 2.260 0.045", "H -1.682 4.346 -0.418", "H -1.092 3.079 1.516", "H -1.187 -0.262 -3.625", "H -2.869 2.644 -2.918", "H -0.821 3.042 -4.074", "H -2.476 1.601 -5.056", "H 2.751 -2.667 2.350", "H 0.880 -4.826 2.896", "H 0.792 -3.226 4.686", "H -0.719 -2.998 2.831", "H -1.042 -1.612 0.842", "H -2.060 -0.425 1.306", "H 1.718 0.681 1.443", "H 0.241 0.218 1.613", "H 3.101 1.570 -0.259", "H 2.165 0.347 -0.597", "H 1.382 -2.655 0.394", "H 1.103 -1.813 -0.907"]}, "run_times": ["search by a learned potential (OrbMol-v2) plus a model of solvation (34 atoms): 1,254 s on 32 vCPUs (Intel Xeon).", "convergence of saddles, with the descents to their ends, by B3LYP-D4 in C-PCM water, in PySCF, 7 runs (34 atoms): 656 to 3,071 s each on 16 vCPUs (AMD EPYC).", "relaxation of the lowest candidates by B3LYP-D4 in C-PCM water, in PySCF, 4 runs (34 atoms): 486 to 798 s each on 16 vCPUs (AMD EPYC, Intel Xeon).", "vibrations by B3LYP-D4 in C-PCM water, in PySCF, 7 runs (34 atoms): 827 to 1,425 s each on 32 vCPUs (AMD EPYC, Intel Xeon).", "def2-TZVPD single points in PySCF, in four functionals in SMD water, and in ωB97M-V also in C-PCM and a vacuum, 10 runs (34 atoms): 862 to 1,144 s each on 8 vCPUs (AMD EPYC, Intel Xeon).", "search by a learned potential (OrbMol-v2) plus a model of solvation, 3 runs (13 to 21 atoms): 160 to 337 s each on 16 vCPUs (AMD EPYC).", "relaxation of the lowest candidates by B3LYP-D4 in C-PCM water, in PySCF, 2 runs (19 to 21 atoms): 194 to 268 s each on 8 vCPUs (AMD EPYC, Intel Xeon).", "vibrations by B3LYP-D4 in C-PCM water, in PySCF, 2 runs (19 to 21 atoms): 302 to 590 s each on 16 vCPUs (AMD EPYC).", "relaxation of the lowest candidates by B3LYP-D4 in C-PCM water, in PySCF, 3 runs (5 to 13 atoms): 19 to 147 s each on 4 vCPUs (AMD EPYC).", "vibrations by B3LYP-D4 in C-PCM water, in PySCF, 3 runs (5 to 13 atoms): 15 to 181 s each on 4 vCPUs (AMD EPYC).", "search by a learned potential (OrbMol-v2) plus a model of solvation, 2 runs (5 to 7 atoms): 22 to 72 s each on 4 vCPUs (AMD EPYC).", "ωB97M-V/def2-QZVPPD single point in SMD water, in PySCF, 7 runs (34 atoms): 238 to 428 s each on 32 vCPUs (AMD EPYC, Intel Xeon).", "def2-TZVPD single points in PySCF, in four functionals in SMD water, and in ωB97M-V also in C-PCM and a vacuum, 5 runs (5 to 21 atoms): 28 to 345 s each on 4 vCPUs (AMD EPYC, Intel Xeon).", "ωB97M-V/def2-QZVPPD single point in SMD water, in PySCF (21 atoms): 232 s on 8 vCPUs (AMD EPYC).", "ωB97M-V/def2-QZVPPD single point in SMD water, in PySCF (13 atoms): 92 s on 4 vCPUs (Intel Xeon)."]}